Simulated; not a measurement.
{"formula": "Mg5In2Sn", "space_group": "I4/mmm", "property": "orbital make-up of the electronic states", "method": {"name": "r²SCAN, with Löwdin's projections of the states", "program": "our DFT code", "known_error": "In our tests on 61 crystals, our DFT code and VASP agreed within 0.05 eV on a centre and 1 point on a share nine times in ten, but another choice of orbitals often changes a share by 10 to 60% of itself, and typically moves a centre by 0.1 eV, or by 0.3 for an early metal's d and 0.7 for a metal's p."}, "notes": ["Our DFT code projects the states on free atoms' orbitals, made orthogonal by Löwdin's method, and our own script averages over energy, so counts and shares are approximate.", "A shell's centre is the mean energy of the middle 80% of its filled states, over all its element's atoms, and its marks are the means around their 10% and 90% points. Its count includes its share of the bonds, so a formally empty shell has one too.", "Energies are from the Fermi level, and states are counted down to −17 eV. A shell may have gaps between its marks, so its centre is a mean and needn't be a level. Weight in a distant band can pull a mark far out, and the centre too.", "Densities of states are of both spins, and are converged to about 5%, except beside narrow peaks and in dips. Those at the Fermi level are averaged over about 0.1 eV, so beside a steep edge they take in its tail.", "These states are calculated without spin–orbit coupling, which would split In 5p and Sn 5p."], "caution": "Some of these results are doubtful; see the notes after them.", "structure": {"cell": {"a": 4.516, "c": 17.626}, "sites": [["Mg", "2a", 0, 0, 0], ["Mg", "8g", 0, 0.5, 0.1254], ["In", "4e", 0, 0, 0.2475], ["Sn", "2b", 0, 0, 0.5]], "relaxed_in": "r²SCAN", "starting_structure": "a calculated one from the Alexandria database"}, "values": {"filled_shells": {"In 5s": {"electrons_per_atom": 1.4, "centre_eV": -5.55, "lower_mark_eV": -8.5, "upper_mark_eV": -1.5}, "In 5p": {"electrons_per_atom": 2.9, "centre_eV": -3.11, "lower_mark_eV": -6.8, "upper_mark_eV": -0.7}, "Sn 5s": {"electrons_per_atom": 1.8, "centre_eV": -7.59, "lower_mark_eV": -9.0, "upper_mark_eV": -3.2}, "Sn 5p": {"electrons_per_atom": 4.1, "centre_eV": -2.86, "lower_mark_eV": -5.1, "upper_mark_eV": -0.9}}, "states_at_the_fermi_level_per_eV_per_atom": 0.38, "mean_states_per_eV_per_atom_in_ranges_from_the_fermi_level": {"−1.5 to 0 eV": 0.34, "−0.3 to 0 eV": 0.36, "0 to 0.3 eV": 0.37, "0 to 1.5 eV": 0.4}, "shares_at_the_fermi_level_percent": {"In 5p": 29, "Sn 5p": 10, "In 5s": 7, "Sn 5s": 2, "the rest": 52}, "states_at_the_fermi_level_per_eV_per_atom_of_its_element": {"In 5s": 0.11, "In 5p": 0.45, "Sn 5s": 0.055, "Sn 5p": 0.31}}, "ground_state": {"method": "r²SCAN", "program": "our DFT code", "energy_above_hull_meV_per_atom": 55, "magnetic_order": "none"}, "notes_on_the_results": {"notes": ["Within 1.5 eV of the Fermi level the density of states, per eV and atom and averaged over about 0.1 eV, is highest (0.44) at +1.30 eV. Within 1.5 eV of the Fermi level it is lowest (0.31) at −0.80 eV.", "The rest of the states lies in shells that aren't named, such as most elements' outer s, or in no orbital, as between the atoms. At the Fermi level it is so large that the named shells are a poor description. Most metals' empty p shells aren't projected on, so their neighbours' counts and shares take in part of that weight."]}, "run_times": {"this_property": ["Our DFT code, r²SCAN single point with density of states (8 atoms, 8×8×8 k-mesh, 15×15×15 k-mesh for the density of states): 18 s on 16 vCPUs (AMD EPYC)."]}}